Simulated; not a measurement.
{"formula": "LiGdRhSb", "space_group": "F-43m", "property": "Mössbauer parameters", "of": {"nucleus": "121Sb"}, "method": {"name": "r²SCAN", "program": "dft", "known_error": "In our tests its isomer shifts missed 16 measured ones by 0.5 mm/s on average, and its quadrupole couplings missed 83 measured ones of various elements, three of them Sb's, by 10% in the median."}, "notes": ["The parameters are for atoms at rest. Velocities are for the γ ray of 37.13 keV. The coupling is eQVzz, for the ground level's tabulated quadrupole moment Q of −543 mb (Stone, IAEA, INDC(NDS)-0833, 2021).", "The hyperfine field rests on the calculated magnetic order, leaves out its orbital and dipolar parts, and isn't given as a value. At Sb in Pd₂MnSb it was 15% too large (Phys. Rev. C 13, OSTI 7362589).", "The isomer shift is against InSb, from the density at the nucleus by a straight line that is fitted to the measured shifts of 16 sites. In our tests that line put InSb itself at +0.47 mm/s, and not at zero. How well it ranks similar crystals hasn't been tested.", "Spin–orbit coupling is left out, which can move the gradients at and beside Gd and Sb. In our tests it moved some heavy elements' by next to nothing, and Bi's in Bi₂Se₃ by over half.", "The gradients are those of the magnetic state, whose order, uneven filling of the orbitals or slight distortion can give a site a gradient or an asymmetry that the structure's symmetry forbids.", "The remaining notes are on the crystal's structure and ground state.", "r²SCAN can choose the wrong magnetic order, or give one to a crystal that really has none."], "caution": "The crystal's structure or ground state is in some doubt; see the notes after the results.", "values": {"sites": {"Sb": {"isomer_shift_mm_per_s": 2.43, "quadrupole_coupling_mm_per_s": -0.02, "Vzz_1e21_V_per_m2": 0.042, "asymmetry": 0, "Vzz_axis": "along ⟨111⟩ (along its bonds to Li and Rh)", "contact_hyperfine_field_T": null}}}, "structure": {"cell": {"a": 6.657}, "sites": [["Li", "4a", 0, 0, 0], ["Gd", "4c", 0.25, 0.25, 0.25], ["Rh", "4b", 0.5, 0.5, 0.5], ["Sb", "4d", 0.75, 0.75, 0.75]], "relaxed_in": "r²SCAN", "starting_structure": "a calculated one from the Alexandria database"}, "ground_state": {"method": "r²SCAN", "program": "dft", "energy_above_hull_meV_per_atom": 46, "magnetic_order": "antiferromagnetic"}, "notes_on_the_results": {"notes": ["At Sb the calculation gives a contact hyperfine field of size 4.2 T.", "By Löwdin's projections, Sb's valence shell holds 1.46 s and 3.81 p electrons, of which the p orbital along the axis of Vzz holds 1.27 electrons, and the two across it 1.27 each on average. These counts move charge from anions to cations, so they compare only between sites with like neighbours, and to about 0.03 electron. In our tests an imbalance of under 0.2 electron followed the gradient poorly. In a few test crystals an s electron was worth about −19 mm/s of shift, and a p electron +1.", "The structure's symmetry would allow no gradient at Sb, but the magnetic order, or a distortion too slight to be shown, breaks that symmetry.", "The remaining notes are on the crystal's structure and ground state.", "Without spin–orbit coupling, a narrow gap in r²SCAN of a compound of Sb, Te, Hg or Tl can be too wide as well as too narrow."]}, "run_times": {"this_property": ["r²SCAN single point with electric field gradients (8 atoms, 256 k-points, spin-polarised): 60 s on 4 vCPUs (Intel Xeon).", "r²SCAN single point (8 atoms, 256 k-points, spin-polarised): 58 s on 4 vCPUs (Intel Xeon).", "Together these used 7.9 vCPU-minutes."]}}